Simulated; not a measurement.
{"formula": "K2CeSc2Se6", "space_group": "C2/m", "property": "spin–orbit splittings at the band edges", "method": {"name": "r²SCAN with spin–orbit coupling", "program": "dft", "known_error": "In our tests on 11 semiconductors with no atom heavier than tellurium, r²SCAN's split-off energies were typically 5% under the measured ones (in Carrier and Wei, arXiv:cond-mat/0403409), while its gaps are usually too narrow, and its spin splittings have had only one test against measurement (Sakano et al., arXiv:1205.3005)."}, "notes": ["The bands, and so the gap, were made self-consistent with spin–orbit coupling, with no atom moved.", "The crystal has an inversion, which with time reversal keeps every level twofold, so no band's spins are split.", "The remaining notes are on the crystal's structure and ground state.", "r²SCAN leaves the 4f electron of trivalent Ce at the Fermi level, which can make an insulator a metal. A partly filled 4f shell has several states in r²SCAN, and a calculation can end in one that is up to 0.1 eV per atom above the lowest."], "caution": "Some of these results are doubtful; see the notes after them.", "values": {"r²SCAN_gap_without_the_coupling_eV": 1.04, "r²SCAN_gap_with_the_coupling_eV": 0.92, "valence_top_at": "Γ", "conduction_bottom_at": "Γ", "valence_spin_splitting_meV": 0, "valence_spin_splitting_coefficient_α_eV_Å": 0, "conduction_spin_splitting_meV": 0, "conduction_spin_splitting_coefficient_α_eV_Å": 0}, "structure": {"cell": {"a": 6.902, "b": 12.05, "c": 8.007, "beta": 106.48}, "sites": [["K", "4g", 0, 0.164, 0], ["Ce", "2c", 0, 0, 0.5], ["Sc", "4h", 0, 0.333, 0.5], ["Se", "4i", 0.2823, 0, 0.3015], ["Se", "8j", 0.2375, 0.1726, 0.6979]], "relaxed_in": "r²SCAN+rVV10", "starting_structure": "a calculated one from the Alexandria database"}, "ground_state": {"method": "r²SCAN+rVV10", "program": "dft", "energy_above_hull_meV_per_atom": 33, "magnetic_order": "none"}, "notes_on_the_results": {"notes": ["Without the coupling, the valence edge at Γ has three levels within 463 meV. With it, the second pair of levels there lies 149 meV lower than the first, and the third 595 meV lower. The closest fit to one threefold level has a split-off energy of 294 meV. That doesn't count as a value, since levels so far apart may be unrelated, and fit by chance.", "Without the coupling, the conduction edge isn't a threefold level that lies clear of the other bands, so it gets no split-off energy.", "The remaining notes are on the crystal's structure and ground state.", "At its size, the gap in r²SCAN+rVV10 is typically 20 to 40% too narrow, by our tests, and can be under half the real one.", "Its Ce comes out tetravalent, with no moment, which is doubtful in a compound without N, O, F or Cl: in our tests Ce was trivalent in all 30 such compounds that had a gap and a measured structure, though most of their formulas ask for that. So the real crystal, if it exists, may have moments on Ce, and then a narrower gap or none, whatever the method's usual error."]}, "run_times": {"this_property": ["r²SCAN single point, 2 runs (11 atoms): 9 s (30 k-points) and 18 s (120 k-points) on 4 vCPUs (AMD EPYC).", "r²SCAN single point with band energies (11 atoms, 30 k-points, bands at 77 k-points): 11 s on 16 vCPUs (AMD EPYC).", "r²SCAN single point with band energies (11 atoms, 30 k-points, bands at 45 k-points): 21 s on 4 vCPUs (AMD EPYC).", "r²SCAN+SOC single point with band energies (11 atoms, 30 k-points, with a search for the band edges over many further k-points): 16 s on 16 vCPUs (AMD EPYC).", "Together these used 10 vCPU-minutes."]}}